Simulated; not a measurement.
{"formula": "Cu5Ge", "space_group": "C2/m", "property": "plasma frequency and Fermi velocity", "method": {"name": "r²SCAN", "program": "The DFT code and BoltzTraP2 26.3.1", "known_error": "In our tests on 28 metals, its plasma frequencies missed the measured ones by 13% in the median and were mostly too high, most of all in the magnets Fe and FeSn, at 1.7 and 2.6 times the measured."}, "notes": ["BoltzTraP2 interpolated the bands from 2018 irreducible k-points. The sums over the Fermi surface are at 300 K, without spin–orbit coupling. The plasma frequency is Drude's, unscreened. All electrons are taken to have one mean free path λ, which isn't calculated. Correlations that make electrons heavier are left out."], "values": {"plasma_frequency_eV": 7.54, "rms_fermi_velocity_1e5_m_per_s": 9.55, "resistivity_times_mean_free_path_1e-16_ohm_m2": 8.51, "lowest_plasma_frequency_eV": 6.92, "highest_plasma_frequency_eV": 7.96, "resistivity_times_mean_free_path_along_best_axis_1e-16_ohm_m2": 7.97, "resistivity_times_mean_free_path_along_worst_axis_1e-16_ohm_m2": 9.6}, "structure": {"cell": {"a": 8.09, "b": 3.684, "c": 5.127, "beta": 109.12}, "sites": [["Cu", "2a", 0, 0, 0], ["Cu", "4i", 0.3295, 0, 0.671], ["Cu", "4i", 0.3365, 0, 0.1637], ["Ge", "2c", 0, 0, 0.5]], "relaxed_in": "r²SCAN", "starting_structure": "a calculated one from the Alexandria database"}, "ground_state": {"method": "r²SCAN", "program": "dft", "energy_above_hull_meV_per_atom": 17, "magnetic_order": "none"}, "notes_on_the_results": {"notes": ["The plasma frequency is 7.96 eV at 3° from the normal to the ab plane, 7.70 along b and 6.92 at 3° from a, with a root mean square of 7.54. On their own k-mesh, these sums have 0.29 states per eV and atom at the Fermi level.", "The resistivity times λ is 7.97 × 10⁻¹⁶ Ω m² at 7° from the normal to the ab plane, 8.14 along b and 9.60 at 7° from a, with a harmonic mean of 8.51."]}, "run_times": {"this_property": ["r²SCAN single point with band energies, 3 runs (6 atoms, 600 k-points): from 18 s (bands at 262 k-points) to 33 s (bands at 320 k-points) on 4 vCPUs (AMD EPYC), summing to 78 s.", "r²SCAN single point with band energies, 3 runs (6 atoms, 600 k-points): from 12 s (bands at 826 k-points) to 16 s (bands at 1,009 k-points) on 16 vCPUs (AMD EPYC), summing to 44 s.", "BoltzTraP2, band interpolation and Boltzmann transport, 3 runs (6 atoms, 4 bands): from 14 s (262 irreducible k-points) to 33 s (2,018 irreducible k-points) on 4 vCPUs (AMD EPYC), summing to 65 s.", "Together these used 21 vCPU-minutes."]}}